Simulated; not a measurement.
{"material": "amorphous Si₄₅B₃₂Al₂₃ oxide", "nominal_atomic_percent": {"Al": 8.44, "B": 11.74, "O": 63.3, "Si": 16.51}, "how_its_cells_were_made": "The learned potential PET-MAD-S 1.6 cooled 6 melts of about 99 atoms (starting temperature 3900 to 4500 K) at 110 to 120 K/ps, with its pressure corrected to DFT's, to 45% of their starting temperature, and then to 300 K in a few ps. VASP, in r²SCAN+rVV10 without spin, then relaxed each glass's atoms and volume at 0 K. Springs kept the hot anions from pairing. So fast a quench leaves more disorder than a real glass has, and the composition may really crystallise or unmix.", "caution": "Some of these results are doubtful; see the notes after them.", "cells": 6, "density": {"method": "The volume that VASP's r²SCAN+rVV10 gave after the learned potential's quench.", "known_error": "It was 4% from the measured density (root mean square) in 45 oxide glasses and dense films.", "caution": "Some of these results are doubtful; see the notes after them.", "g_per_cm3": 2.19, "notes_on_the_results": {"caution": ["In cell 6, 9.4% of the volume lies over 2.2 Å from any atom, where another cell of this glass has 3%. Such holes can put the density, the conductivity and the dielectric constants far under a dense film's."]}}, "thermal_conductivity": {"method": "Calculated by the harmonic theory of Allen and Feldman, in r²SCAN+rVV10 without spin, by our plane-wave PAW DFT code. That relaxed each cell's atoms again at its volume, to 0.003 eV/Å, and found its force constants by perturbation theory, at 500 eV and Γ. They were interpolated to 4×4×4 wavevectors, with the long-ranged forces of the Born charges. A mode's diffusivity sums its couplings to the others by the heat flux, and we gave that sum's delta function a Gaussian's standard deviation of 1.6 to 1.7 meV, which is four spacings of the lower half of the modes. The modes have Bose–Einstein statistics, and the structure is frozen at every temperature. Anharmonicity, the long free paths of sound waves, any electrons' heat and a film's interfaces are left out.", "known_error": "It usually reads low, and it failed its check on films. For about 55 bulk oxide glasses at room temperature, it gave a median 0.8 of the measured value, and 0.65 to 1.1 for eight in ten. About a quarter of those were measured as diffusivities, which we multiplied by our own heat capacities. For 19 oxide and nitride films the median was 0.8 too, but that range was 0.5 to 1.6, and it predicted the changes between one laboratory's films no better than assuming none. In–Zn and In–Ga–Zn oxides read 0.45 to 0.75, and no oxide of Hf or Zr could be checked. Other temperatures are nearly unchecked, and the cold values can be much lower still, as Si₃N₄'s was at 100 K.", "numerical_tests": "In tests on three to fourteen oxide cells each, other k-points, a higher cutoff or HSE06 moved the value at 300 K by under 2%. Twice the atoms moved Al₂O₃'s by 2%, and SiO₂'s by −1 ± 8%. VASP's force constants, with our own sum, agreed within 3% in two cells.", "at_300_k_w_per_m_k": 0.777, "its_standard_error_over_the_cells": 0.02, "by_cell_at_300_k_w_per_m_k": {"1": 0.783, "2": 0.798, "3": 0.812, "4": 0.809, "5": 0.726, "6": 0.735}, "thermal_diffusivity_at_300_k_mm2_per_s": 0.452, "by_temperature_w_per_m_k": {"100 K": 0.386, "150 K": 0.533, "200 K": 0.639, "250 K": 0.718, "300 K": 0.777, "400 K": 0.86, "500 K": 0.913, "600 K": 0.948}}, "minimum_thermal_conductivity": {"method": "Cahill and Pohl's formula, for comparison, with the speeds of sound from Voigt's averages of VASP's r²SCAN+rVV10 elastic constants. For those a learned potential proposed how the ions follow a strain.", "known_error": "For about 75 oxides and nitrides, the value at 300 K was a median 1.0 times the measured one, and 0.7 to 1.6 for eight in ten. Such cells' Young's moduli average about a fifth under the measured ones, so the speeds are probably a tenth low.", "longitudinal_and_transverse_speeds_km_per_s": [5.32, 3.22], "at_300_k_w_per_m_k": 1.0, "at_high_temperature_w_per_m_k": 1.1}, "thermodynamics": {"method": "Our harmonic sums over the same r²SCAN+rVV10 modes of our DFT code, at constant volume.", "known_error": "They weren't checked against measurements. They leave out anharmonicity, expansion, the glass transition and the configurational entropy.", "heat_capacity_j_per_g_k": {"100 K": 0.288, "150 K": 0.443, "200 K": 0.577, "250 K": 0.691, "300 K": 0.788, "400 K": 0.938, "500 K": 1.04, "600 K": 1.12}, "vibrational_entropy_at_300_k_j_per_k_and_mole_of_atoms": 14.1, "zero_point_energy_mev_per_atom": 109.0}, "vibrations": {"method": "Our sums over the same harmonic r²SCAN+rVV10 modes and Allen–Feldman diffusivities of our DFT code, with the cells pooled. A participation ratio is 1 where all atoms share a mode's energy equally.", "known_error": "They weren't checked against measurements. In four cells of various glasses, VASP's wavenumbers agreed within about 5 cm⁻¹ (root mean square). So small a cell describes the lowest band poorly, and overstates a localised mode's participation ratio.", "columns": ["per cent of the modes", "their mean diffusivity in mm²/s", "per cent of the conductivity at 300 K", "their mean participation ratio at Γ", "per cent of the infrared intensity at Γ, by the Born charges of every cell"], "by_wavenumber_per_cm": {"0 to 100": [6.7, 0.771, 19.5, 0.42, 0.1], "100 to 200": [11.6, 0.619, 26.3, 0.45, 0.3], "200 to 300": [11.1, 0.509, 19.2, 0.43, 1.3], "300 to 400": [11.2, 0.406, 13.8, 0.43, 3.2], "400 to 500": [9.7, 0.32, 8.3, 0.42, 6.3], "500 to 600": [6.9, 0.275, 4.2, 0.35, 4.4], "600 to 700": [7.9, 0.266, 3.8, 0.27, 5.2], "700 to 800": [6.5, 0.256, 2.4, 0.27, 5.8], "800 to 900": [5.3, 0.129, 0.8, 0.18, 7.0], "900 to 1000": [3.7, 0.094, 0.3, 0.13, 5.8], "1000 to 1100": [5.7, 0.133, 0.5, 0.12, 18.1], "1100 to 1200": [5.5, 0.191, 0.5, 0.14, 12.2], "1200 to 1300": [2.4, 0.13, 0.1, 0.09, 7.7], "1300 to 1400": [2.3, 0.165, 0.1, 0.08, 8.8], "1400 to 1500": [2.4, 0.233, 0.1, 0.08, 9.8], "1500 to 1600": [1.0, 0.138, 0.0, 0.05, 3.0], "1600 to 1700": [0.2, 0.035, 0.0, 0.02, 0.6], "2000 to 2100": [0.1, 0.013, 0.0, 0.02, 0.3]}}, "dielectric_response": {"method": "Perturbation theory in r²SCAN+rVV10 by our DFT code, on a shifted 2×2×2 mesh, with the ions' part from the harmonic modes at Γ. One soft mode can dominate that part in a cell, so these are medians over every cell.", "known_error": "These weren't themselves checked against measurements. In 356 oxide cells both constants were a median 2% above those of a method in VASP, whose static constant erred by about 25% against measured oxides. That one was 1.6 to 1.8 times too high for five of nine films with much La or Zr, and only 0.4 to 0.6 of the four highest measured constants, those of Nb₂O₅, SrTa₂O₆, LaLuO₃ and a bismuth borate.", "electronic_dielectric_constant": 2.2, "static_dielectric_constant": 4.22, "mean_born_charges_e": {"Al": 2.67, "B": 2.2, "O": -1.6, "Si": 3.21}}, "notes_on_the_results": {"caution": ["In these cells, as last relaxed in r²SCAN+rVV10 by our DFT code, boron has only two neighbours within 2 Å at 1 of 70 sites. The learned potential's fast quench often leaves such atoms, which a real glass needn't have. In r²SCAN+rVV10, cells with them typically have a harmonic mode at 1,800 to 2,100 cm⁻¹, which cells without them lack."]}, "run_times": ["r²SCAN+rVV10 relaxation, perturbation theory with a field and Allen–Feldman sums in our DFT code, 6 runs (98 to 101 atoms): 368 to 441 s each on 16 vCPUs (AMD EPYC)."]}